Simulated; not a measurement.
{"formula": "TlCr3O8", "space_group": "C2/m", "property": "refractive index and optical absorption", "method": {"name": "r²SCAN+U by independent particles, moved to HSE06's gap, without excitons, local fields, phonons or spin–orbit coupling", "program": "dft", "known_error": "We have no test on magnets, and in our tests on 54 other crystals with direct gaps over 1.2 eV, it missed the refractive index measured below the gap by 3% on average."}, "notes": ["In a magnet one shift for all transitions is crude, and those within an ion's own shell, which colour many such crystals, are missing. Its magnetic order, with its orbitals, has less symmetry than the given structure, and so adds to any difference between polarisations. Domains, or warmth, would average that part out. If p, d or f levels of Tl form a band edge, spin–orbit coupling mixes them, which can brighten a weak or forbidden transition, though not one that parity forbids, and can shrink the spread between polarisations.", "The onsets share the error of HSE06's gap. In our tests on 44 magnetic insulators of 3d metals, HSE06 missed the measured gap, mostly an edge of absorption, by 0.7 eV on average, and was usually too wide.", "The remaining notes are on the crystal's structure and ground state.", "In our tests on oxides, the gap in r²SCAN with a U missed measured ones by 0.5 eV on average, and was about as often too wide as too narrow.", "r²SCAN+U can choose the wrong magnetic order, or give one to a crystal that really has none."], "values": {"refractive_index_at_long_wavelengths": 2.21, "electronic_permittivity": 4.88, "refractive_index_at_589_nm": 2.35, "refractive_index_at_589_nm_by_polarisation": {"at 41° from c": 2.29, "at 46° from a": 2.35, "at 4° from b": 2.41}, "birefringence_at_long_wavelengths": 0.077, "birefringence_at_589_nm": 0.123, "abbe_number": 10, "onset_of_direct_absorption_at_1_per_μm_eV": 3.1, "onset_above_band_gap_eV": 0.08, "onset_of_direct_absorption_at_10_per_μm_eV": 3.24, "direct_absorption_at_589_nm_per_μm": 0, "efficiency_of_an_ideal_solar_cell_0.5_μm_thick_by_direct_absorption_percent": 3.4}, "structure": {"cell": {"a": 8.621, "b": 5.455, "c": 7.803, "beta": 95.6}, "sites": [["Tl", "2a", 0, 0, 0], ["Cr", "2c", 0, 0, 0.5], ["Cr", "4i", 0.3749, 0, 0.7005], ["O", "4i", 0.2243, 0, 0.5558], ["O", "4i", 0.3235, 0, 0.892], ["O", "8j", 0.0182, 0.249, 0.3228]], "relaxed_in": "r²SCAN+U (U = 1 eV on Cr)", "starting_structure": "a calculated one from the Materials Project"}, "ground_state": {"method": "r²SCAN+U", "program": "dft", "energy_above_hull_meV_per_atom": 0, "magnetic_order": "antiferromagnetic"}, "notes_on_the_results": {"notes": ["Every transition is moved up by 1.13 eV, which makes the least direct gap 3.07 eV, as in HSE06. The band gap in HSE06 is 3.02 eV, and without phonons nothing is absorbed between the two.", "The transition across r²SCAN+U's least direct gap is forbidden or nearly so: its Kane energy 2|p|²/m is under 0.01 eV. The first transition at that point whose mean Kane energy is 1 eV or more lies 2.87 eV higher.", "Some polarisation reaches 1 per μm at 3.08 eV, and at 3.26 eV all of them do, a spread of 0.18 eV. The first polarisation lies nearly perpendicular to the ac plane and the last at 19° from c, 86° apart.", "Up to 10 eV, the mean ε₂, smoothed by 0.1 eV, has peaks of 3.3 at 3.5 eV, 5.7 at 5.1 eV and 5.3 at 9.1 eV.", "Sunlight (AM1.5G) offers 1.8 mA/cm² above the band gap of 3.02 eV, of which a film 500 nm thick on a mirror, with no reflection at its front, absorbs 1.4. With only the radiative loss of a perfect absorber with that gap, a film's efficiency would be 3.4%."]}, "run_times": {"this_property": ["HSE06 single point with band energies (24 atoms, 24 k-points, bands at 7 k-points, spin-polarised): 81 s on 16 vCPUs (Intel Xeon).", "r²SCAN+U single point with independent-particle optics (24 atoms, 120 k-points, 209 bands, k·p interpolation between the k-points, spin-polarised): 3.4 min on 16 vCPUs (Intel Xeon).", "r²SCAN+U single point with independent-particle optics (24 atoms, 120 k-points, 1 k-point for the optics, 66 empty bands, spin-polarised): 39 s on 16 vCPUs (AMD EPYC).", "Together these used 86 vCPU-minutes."]}}